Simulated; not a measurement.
{"formula": "GaSb", "space_group": "P6_3mc", "property": "Raman spectrum", "method": {"name": "harmonic modes at Γ, from force constants by displacements in r²SCAN+rVV10, and Born charges and Raman tensors by perturbation theory in r²SCAN, with Placzek's formula for a powder's areas at 532 nm and 300 K, off resonance", "program": "The DFT code, with our own scripts for the modes, their symmetries and their areas", "known_error": "In our tests on 40 insulators, half of 110 measured Raman lines were met within 1.4%, and nine in ten within 7%."}, "notes": ["Strongest means of largest area. Widths aren't calculated, and a narrow line may stand taller.", "Only a few kinds of bond are examined in naming a mode's motion, so it may also stretch others.", "Stability away from Γ wasn't calculated.", "The values leave out spin–orbit coupling.", "The remaining notes are on the crystal's structure and ground state.", "The ground state's two gaps alone don't show whether spin–orbit coupling has inverted the bands.", "With spin–orbit coupling a gap in r²SCAN+rVV10 is usually too narrow, unless the bands are inverted, so it needn't be nearer the real one than the gap without."], "caution": "Some of these results are doubtful; see the notes after them.", "structure": {"cell": {"a": 4.301, "c": 7.094}, "sites": [["Ga", "2b", "1/3", "2/3", 0], ["Sb", "2b", "1/3", "2/3", 0.3737]], "relaxed_in": "r²SCAN+rVV10", "starting_structure": "a calculated one from the Materials Project"}, "values": {"lines_allowed_by_symmetry": 4, "strongest_line_cm-1": null, "strongest_line_percent_of_area": null, "strongest_line_efficiency_1e-9_per_cm_per_sr": null, "total_efficiency_1e-9_per_cm_per_sr": null, "lines": [{"frequency_cm-1": 40, "symmetry": "E2", "area_percent_of_strongest": null, "kinetic_energy_and_motion": "Sb 62%, Ga 38%"}, {"frequency_cm-1": 217, "symmetry": "E2", "area_percent_of_strongest": null, "kinetic_energy_and_motion": "Ga 62%, Sb 38%; stretches Ga–Sb"}, {"frequency_cm-1": 226, "symmetry": "A1", "area_percent_of_strongest": null, "kinetic_energy_and_motion": "Ga 64%, Sb 36%; stretches Ga–Sb"}, {"frequency_cm-1": 227, "symmetry": "E1", "area_percent_of_strongest": null, "kinetic_energy_and_motion": "Ga 64%, Sb 36%; stretches Ga–Sb"}], "optical_modes_by_where_symmetry_allows_them": {"Raman": "2E2", "Raman and infrared": "A1 + E1", "neither Raman nor infrared": "2B1"}, "mean_electronic_permittivity": 13.95}, "measured": ["Measured on GaSb (F-43m): electronic permittivity 14.4 (optical dielectric constant).", "Measured on GaSb (F-43m): electronic permittivity 13.8 (300 K).", "Measured on GaSb (cubic, F-43m): electronic permittivity 14.4."], "ground_state": {"method": "r²SCAN+rVV10", "program": "dft", "energy_above_hull_meV_per_atom": 12, "magnetic_order": "none"}, "notes_on_the_results": {"notes": ["In r²SCAN+rVV10 the least direct gap is only 0.42 eV, under our limit of 0.7 eV, below which a response of third order depends strongly on the gap, and may not be converged. So the lines' areas are unsettled, and nothing that rests on them counts as a value.", "Its lines under 50 cm⁻¹ aren't counted among the strongest, in the shares or in the efficiencies. They lie close to the laser's own line, and their areas go nearly as the inverse square of an unsure frequency. As calculated, and in percent of the strongest line above 50 cm⁻¹, the area is 7 at 40 cm⁻¹.", "By the unsettled areas, the line of largest area above 50 cm⁻¹, at 217 cm⁻¹ and of symmetry E2, has an efficiency of 13006 × 10⁻⁹ per cm and steradian, and 65% of the area of all the transverse lines above 50 cm⁻¹. Together, they have 19991 × 10⁻⁹ per cm and steradian.", "With a least direct gap of only 0.42 eV in r²SCAN+rVV10, the Raman strengths are rough, and in our test a gap of 1.2 eV gave ZnO the wrong strongest line. They grow fast as a gap narrows, so any error in the gap shows in them, and a laser of 2.33 eV that is near the real gap, or above it, gives other strengths, by resonance.", "Polar modes are given at their transverse frequencies, with only the Raman area that is scattered within about 15 cm⁻¹ of those. Their longitudinal and oblique waves scatter at other frequencies, up to 235 cm⁻¹, and are left out of the lines, the total and the shares.", "The remaining notes are on the crystal's structure and ground state.", "The crystal lies 12 meV per atom above another structure of this formula, one from the Materials Project in space group F-43m.", "In r²SCAN+rVV10, a gap as narrow as this crystal's is often half the real one, or less."]}, "run_times": {"this_property": ["r²SCAN+rVV10 finite-difference Γ-point phonons with their ground state (4 atoms, 486 k-points): 21 s on 16 vCPUs (AMD EPYC).", "r²SCAN DFPT permittivity and Born charges with their ground state (4 atoms, 486 k-points, 1,568-point k-mesh for the density and further k-points of its own for the field's response): 4.0 min on 4 vCPUs (AMD EPYC).", "r²SCAN DFPT Raman tensors and χ⁽²⁾ with their ground state (4 atoms, 144 k-points, 1,152-point k-mesh for the density and further k-points of its own for the field's response): 5.8 min on 16 vCPUs (AMD EPYC).", "Together these used 1.9 vCPU-hours."]}}